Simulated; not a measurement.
{"formula": "CaAl2Si2O8", "space_group": "P-3c1", "property": "relaxed structure and formation energy", "method": {"name": "r²SCAN", "program": "dft", "known_error": "On oxides and halides in our tests, it missed measured formation enthalpies by 0.07 eV per atom and volumes by 1% on average. Its competing phases and elements may have used any of our builds. Put on one zero, their energies agreed within 0.13 meV per atom in nine of ten, but about one magnetic run in fifty ended in another state."}, "notes": ["A learned potential took the relaxation's first steps, and DFT finished it. No distortion of lower symmetry was looked for, except any that an order of spins or orbitals brings, so the crystal may be unstable against one.", "The hull is built from a list of measured and predicted phases of these elements, in the same method. Most of those were relaxed by a learned potential and then loosely by DFT, which in a few left the potential's cell as it was.", "A label such as O1 counts that element's sites, in the structure's order.", "The formation energy is relative to fcc Ca, fcc Al, diamond Si and O₂ molecules.", "The relaxed crystal is itself among the listed phases, one from the Materials Project.", "The gap in r²SCAN is typically 20 to 30% too narrow, by our tests."], "values": {"formation_energy_eV_per_atom": -3.246, "energy_above_hull_meV_per_atom": 1, "cohesive_energy_eV_per_atom": 6.43, "band_gap_eV": 5.51, "gap_is_direct": true, "least_direct_gap_eV": 5.51, "density_g_per_cm3": 2.77, "volume_Å3_per_atom": 12.81, "magnetic_order": "none", "dimensions_of_bonding": 3, "is_polar": false, "nearest_neighbours_Å": {"Si–O": 1.58, "Al–O": 1.7, "Ca–O": 2.42}, "neighbours": {"Ca": "6 O at 2.42 Å [CaO₆ octahedron]", "Al": "4 O (1 at 1.70 and 3 at 1.77 Å) [AlO₄ tetrahedron]", "Si": "4 O (1 at 1.58 and 3 at 1.64 Å) [SiO₄ tetrahedron]", "O1": "1 Si at 1.58 Å and 1 Al at 1.70 Å (Si–O–Al 180°)", "O2": "1 Si at 1.64 Å, 1 Al at 1.77 Å (Si–O–Al 120°) and 1 Ca at 2.42 Å"}, "shortest_distances_of_other_pairs_Å": {"Al–Si": 2.95, "Ca–Si": 3.57, "Ca–Al": 3.61}, "lowest_mixture_of_other_formulas": [{"formula": "Ca3Al2Si3O12", "space_group": "Ia-3d", "share_of_atoms": 0.513, "formation_energy_eV_per_atom": -3.313, "structure_is_from": "the Materials Project"}, {"formula": "Al2SiO5", "space_group": "P-1", "share_of_atoms": 0.41, "formation_energy_eV_per_atom": -3.207, "structure_is_from": "the Materials Project"}, {"formula": "SiO2", "space_group": "P3_221", "share_of_atoms": 0.077, "formation_energy_eV_per_atom": -3.021, "structure_is_from": "the Materials Project"}], "energy_above_that_mixture_meV_per_atom": 1}, "measured": ["Measured on CaAl2Si2O8 (anorthite, P-1): density 2.765 g/cm³ (X-ray).", "Measured on CaAl2Si2O8 (anorthite, triclinic, P-1): density 2.76 g/cm³.", "Measured on CaAl2Si2O8 (anorthite, P-1): formation enthalpy -4215.6 kJ/mol (298 K).", "Measured on CaAl2Si2O8 (P-1): formation enthalpy -4227.9 kJ/mol, or -3.3707 eV/atom (298 K).", "Measured on CaAl2Si2O8 (anorthite, P-1): formation enthalpy -1009.2 kcal/mol (298 K).", "Measured on CaAl2Si2O8 (P-1): volume 12.87 Å³/atom (diffraction).", "Measured on CaAl2Si2O8 (P-1): volume 12.86 Å³/atom (diffraction)."], "structure": {"cell": {"a": 5.111, "c": 14.725}, "sites": [["Ca", "2b", 0, 0, 0], ["Al", "4d", "1/3", "2/3", 0.1409], ["Si", "4d", "1/3", "2/3", 0.3641], ["O", "4d", "1/3", "2/3", 0.2565], ["O", "12g", 0.0135, 0.3908, 0.4034]], "relaxed_in": "r²SCAN", "before_relaxation": {"source": "a calculated one from the Materials Project", "space_group": "P-3c1", "cell": {"a": 5.152, "c": 14.99}, "sites": [["Ca", "2b", 0, 0, 0], ["Al", "4d", "1/3", "2/3", 0.1422], ["Si", "4d", "1/3", "2/3", 0.3633], ["O", "4d", "1/3", "2/3", 0.2568], ["O", "12g", 0.0128, 0.39, 0.4024]]}}, "notes_on_the_results": {"notes": ["Through its 6 O, Ca shares corners with 6 Al and 6 Si. Through its 4 O, Al shares corners with 3 Ca and 4 Si. Through its 4 O, Si shares corners with 3 Ca and 4 Al.", "Another structure of this formula, in space group P-1, lies 3 meV per atom above the crystal, which counts as a tie, and has nearly the same volume.", "No moments survive from a start with parallel spins.", "The band gap is direct, at Γ."]}, "run_times": {"relaxation_and_ground_state": ["The learned potential PET-MAD, first guess at the structure, which DFT may not use (26 atoms): 15 s on 4 vCPUs (AMD EPYC).", "r²SCAN single point (26 atoms, 36 k-points, spin-polarised): 6 s on 16 vCPUs (AMD EPYC).", "r²SCAN single point (26 atoms, 144 k-points): 17 s on 4 vCPUs (Intel Xeon).", "r²SCAN relaxation (26 atoms, 36 k-points, 5 steps): 22 s on 4 vCPUs (Intel Xeon Platinum 8175M).", "r²SCAN single point with band energies, 2 runs (26 atoms, 36 k-points): 5 s (bands at 4 k-points) and 28 s (bands at 48 k-points) on 4 vCPUs.", "Together these used 7.4 vCPU-minutes."]}}